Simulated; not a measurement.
{"formula": "SrTiOsO6", "space_group": "C2", "property": "refractive index and optical absorption", "method": {"name": "r²SCAN by independent particles, moved to HSE06's gap, without excitons, local fields, phonons or spin–orbit coupling", "program": "dft", "known_error": "We have no test on magnets, and in our tests on 54 other crystals with direct gaps over 1.2 eV, it missed the refractive index measured below the gap by 3% on average."}, "notes": ["Spin–orbit coupling, which is left out, may change the gap and this spectrum.", "The onsets share the error of HSE06's gap. In our one test on a magnet of a 4d or 5d metal HSE06's gap was about 2 eV wider than the measured one, and in 44 magnetic insulators of 3d metals it missed by 0.7 eV on average.", "Coordinates of k are in the reciprocal axes of the conventional cell.", "The remaining notes are on the crystal's structure and ground state.", "The magnetic orders were compared without spin–orbit coupling, which is strong on Os, and can change which is lowest.", "r²SCAN can choose the wrong magnetic order, or give one to a crystal that really has none."], "caution": "Some of these results are doubtful; see the notes after them.", "structure": {"cell": {"a": 11.847, "b": 8.96, "c": 5.173, "beta": 115.54}, "sites": [["Sr", "2a", 0, 0, 0], ["Sr", "2b", 0, 0.487, 0.5], ["Ti", "4c", 0.2307, 0.8296, 0.7147], ["Os", "4c", 0.2488, 0.1627, 0.764], ["O", "4c", 0.1443, 0.9991, 0.5217], ["O", "4c", 0.1473, 0.6796, 0.4552], ["O", "4c", 0.1489, 0.8114, 0.9619], ["O", "4c", 0.1498, 0.1898, 0.9522], ["O", "4c", 0.1506, 0.5044, 0.042], ["O", "4c", 0.1552, 0.3029, 0.4683]], "relaxed_in": "r²SCAN", "starting_structure": "a calculated one, made by putting other elements into a structure from the Materials Project or the Crystallography Open Database and relaxing it with the learned potential PET-OMat"}, "values": {"refractive_index_at_long_wavelengths": 2.23, "electronic_permittivity": 4.99, "refractive_index_at_589_nm": 2.24, "refractive_index_at_589_nm_by_polarisation": {"at 8° from a": 2.12, "nearly perpendicular to the ab plane": 2.21, "along b": 2.38}, "birefringence_at_long_wavelengths": 0.238, "birefringence_at_589_nm": 0.26, "abbe_number": null, "onset_of_direct_absorption_at_1_per_μm_eV": 1.92, "onset_above_band_gap_eV": 0.02, "onset_of_direct_absorption_at_10_per_μm_eV": 2.46, "direct_absorption_at_589_nm_per_μm": 1.9, "efficiency_of_an_ideal_solar_cell_0.5_μm_thick_by_direct_absorption_percent": 21.9}, "ground_state": {"method": "r²SCAN", "program": "dft", "energy_above_hull_meV_per_atom": 24, "magnetic_order": "antiferromagnetic"}, "notes_on_the_results": {"notes": ["Every transition is moved up by 1.21 eV, which makes the least direct gap 1.92 eV, as in HSE06. The band gap in HSE06 is 1.89 eV, and without phonons nothing is absorbed between the two.", "The transition across r²SCAN's least direct gap, at the zone-boundary point k = (0, 0, 0.5), is weak: its Kane energy 2|p|²/m is 0.02 eV, as a mean over polarisations. No transition at that point up to 3.0 eV higher has a mean Kane energy of 1 eV.", "The polarisations' onsets lie close together: their spread, from where one reaches 1 per μm to where all do, is 0.04 eV.", "Light of 589 nm lies above the direct gap, so the index there is the real part of a complex one, which we haven't tested and which can change fast with the wavelength. The mean index doesn't rise from 656 nm to 486, where it is 2.60 and 2.21, so it has no Abbe number.", "The mean indices, the absorption, its onsets and the efficiency are from n and k averaged over the three principal polarisations, whose permittivities are the eigenvalues of the complex tensor. The electronic permittivity is the mean of those eigenvalues in the static limit, and so needn't be the mean index squared. At 589 nm the three polarisations have indices of 2.16, 2.17 and 2.38, and coefficients 4πk/λ of 0.94, 4.4 and 0.33 per μm. The principal polarisations aren't all linear here, so their indices differ from those of linear ones, which give the birefringence. Where the polarisations differ much, a real film or powder can be far from their mean, depending on its grains' size and orientation.", "Sunlight (AM1.5G) offers 17.2 mA/cm² above the band gap of 1.89 eV, of which a film 500 nm thick on a mirror, with no reflection at its front, absorbs 15.0. With only the radiative loss of a perfect absorber with that gap, a film's efficiency would be 21.9%. That is as uncertain as the absorption near the edge.", "The shift exceeds the gap that it corrects, so the strength of the absorption near the edge is uncertain. Where that absorption is strong, the index is uncertain too, even at long wavelengths. In a magnet one shift for all transitions is crude, and those within an ion's own shell, which colour many such crystals, are missing. If p, d or f levels of Os form a band edge, spin–orbit coupling mixes them, which can brighten a weak or forbidden transition, though not one that parity forbids.", "The remaining notes are on the crystal's structure and ground state.", "The crystal's relaxation began in space group P312 with 9 atoms in the primitive cell, and didn't keep that symmetry.", "Against the structure on which the magnetic orders were first compared, the lowest one's relaxation shifts atoms by up to 0.22 Å.", "Without a U, the gap in r²SCAN of a compound with moments on an open d shell can be several times too narrow."]}, "run_times": {"this_property": ["HSE06 single point with band energies (18 atoms, 36 k-points, bands at 6 k-points, spin-polarised): 1.9 min on 16 vCPUs (Intel Xeon).", "PBEsol+U single point (18 atoms, 12 k-points, spin-polarised): 39 s on 4 vCPUs (Intel Xeon).", "PBEsol+U single point (18 atoms, 12 k-points, spin-polarised): 17 s on 16 vCPUs (Intel Xeon).", "PBEsol+U search for the lowest filling of the orbitals (18 atoms, 12 k-points, spin-polarised, light settings): 37 s on 4 vCPUs (Intel Xeon).", "HSE06 single point with band energies (18 atoms, 36 k-points, bands at 9 k-points, spin-polarised): 11 min on 16 vCPUs (Intel Xeon).", "r²SCAN single point with independent-particle optics, 2 runs (18 atoms, 175 k-points, spin-polarised): 9.0 min (1 k-point for the optics, 54 empty bands) and 1.8 h (84 empty bands, k·p interpolation between the k-points) on 4 vCPUs (Intel Xeon).", "Together these used 11 vCPU-hours."]}}